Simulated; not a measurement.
{"formula": "Zr3Al", "space_group": "Pm-3m", "property": "shifts of the vibrations at Γ with pressure", "method": {"name": "harmonic modes at Γ, from force constants by perturbation theory in r²SCAN, in cells with 2% less and more volume, with the shape and atoms relaxed", "program": "The DFT code, with our own scripts for the modes and their slopes", "known_error": "In our only test on a metal, Sb, the slope was nearly twice the measured one, while in 14 insulators without moments, half of 62 measured slopes, all under 10 cm⁻¹ per GPa, were met within 0.4."}, "notes": ["A Grüneisen parameter is −d ln ν/d ln V, and a slope is that times the frequency over the bulk modulus, both at zero pressure and 0 K.", "In our tests on 20 non-magnetic metals in r²SCAN, 1.5 times the k-points along each axis changed the highest line's Grüneisen parameter by 3% or less in 18, and by 10 and 14% in the other two.", "In our tests, two codes' Grüneisen parameters differed by up to 0.15 for lines above 170 cm⁻¹, and mostly by up to 0.4 for those from 90 to 150, and none under 90 was compared.", "The k-points can move a metal's low modes far: in our tests a denser mesh raised one by half in one metal, and made a large imaginary one real in another."], "caution": "Some of these results are doubtful; see the notes after them.", "values": {"highest_mode_slope_cm-1_per_GPa": 4.4, "highest_mode_gruneisen_parameter": 1.82, "least_gruneisen_parameter_of_modes_from_50_cm-1": 0.98, "modes": [{"frequency_cm-1": 175, "symmetry": "T2u", "allowed_in": "neither Raman nor infrared", "gruneisen_parameter": 0.98, "slope_cm-1_per_GPa": 1.7, "kinetic_energy_and_motion": "Zr 100%"}, {"frequency_cm-1": 182, "symmetry": "T1u", "allowed_in": "infrared", "gruneisen_parameter": 1.43, "slope_cm-1_per_GPa": 2.6, "kinetic_energy_and_motion": "Zr 99%"}, {"frequency_cm-1": 244, "symmetry": "T1u", "allowed_in": "infrared", "gruneisen_parameter": 1.82, "slope_cm-1_per_GPa": 4.4, "kinetic_energy_and_motion": "Al 90%"}], "bulk_modulus_GPa": 102}, "structure": {"cell": {"a": 4.377}, "sites": [["Zr", "3c", 0, 0.5, 0.5], ["Al", "1a", 0, 0, 0]], "relaxed_in": "r²SCAN", "starting_structure": "a calculated one from the Materials Project"}, "ground_state": {"method": "r²SCAN", "program": "dft", "energy_above_hull_meV_per_atom": 0, "magnetic_order": "none"}, "notes_on_the_results": {"notes": ["If it's really a metal, free electrons largely hide the infrared lines.", "A separate calculation of its harmonic spectrum, by frozen waves, found no imaginary mode at its own wavevectors.", "The remaining notes are on the crystal's structure and ground state.", "Learned potentials relaxed some other structures of this formula and put them higher, and DFT didn't calculate them, so one may still be lower."]}, "run_times": {"this_property": ["r²SCAN relaxation in a fixed cell, 3 runs (4 atoms, 2,916 k-points, 1 step): 11 s each on 4 vCPUs (AMD EPYC), summing to 33 s.", "r²SCAN DFPT Γ-point phonons with their ground state, 3 runs (4 atoms, 2,916 k-points): 83 s to 1.8 min each on 16 vCPUs (AMD EPYC), summing to 4.8 min.", "Together these used 80 vCPU-minutes."]}}